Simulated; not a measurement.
{"formula": "SrCaZn2", "space_group": "P4/mmm", "property": "optical response and colour of a metal", "method": {"name": "r²SCAN", "program": "dft", "known_error": "In our tests on 21 metals, its reflectance near 633 nm missed the measured one by 4 percentage points in the median, but by 19 to 28 in copper, TiN and AuAl₂, and in an earlier test by 38 in VN."}, "notes": ["The spectrum is that of independent particles, without local fields or spin–orbit coupling. The free electrons' damping isn't calculated, but taken as 0.1 eV. The transitions between bands are smeared by 0.1 eV, and their lifetimes, which would smooth peaks and dips, are left out.", "A reflectance is a flat surface's at normal incidence, and the colour is that of its mirror reflection in daylight. They and ε are means over polarisations. The film is free-standing and has that mean ε, and the sunlight is AM1.5G. The sphere is far smaller than the wavelength, and a value for a range is a mean over photon energy. The dip is the lowest clear local minimum from 390 to 750 nm, and its place is only rough.", "The lowest plasmon is taken as the first energy at which ε₁ rises through zero with an ε₂ under 2, or under 5 if that zero is sharp. The strongest peak of energy loss can lie far higher. Over 8 eV ε₁ often grazes zero, so the plasmon can be many eV wide, and another zero could have counted. Its energy hasn't been tested against measurement."], "caution": "The crystal's structure or ground state is in some doubt; see the notes after the results.", "structure": {"cell": {"a": 5.354, "c": 3.748}, "sites": [["Sr", "1a", 0, 0, 0], ["Ca", "1c", 0.5, 0.5, 0], ["Zn", "2e", 0, 0.5, 0.5]], "relaxed_in": "r²SCAN", "starting_structure": "a calculated one from the Alexandria database"}, "values": {"unscreened_plasma_energy_of_free_electrons_eV": 5.31, "polarisation_of_plasmon_and_onset": "none, as they are those of the mean ε", "lowest_plasmon_eV": 9.46, "interband_onset_eV": null, "reflectance_percent": {"450 nm": 61, "550 nm": 61, "633 nm": 55, "650 nm": 53}, "permittivity_at_633_nm": {"ε1": -4.7, "ε2": 13}, "dip_in_reflectance": {"wavelength_nm": 670, "reflectance_percent": 52}, "interband_ε2": {"0.5 eV": 71, "0.75 eV": 35, "1 eV": 14, "1.25 eV": 8.8, "1.5 eV": 7.0, "2 eV": 12, "3 eV": 4.3, "5 eV": 3.7}, "plasmonic_quality_−ε1/ε2_at_633_nm": 0.37, "colour_CIELAB": {"L*": 82, "a*": -3, "b*": -1, "C*": 3}, "sunlight_absorbed_by_an_opaque_piece_percent": 31, "daylight_through_a_10_nm_film_percent": 36, "width_of_hyperbolic_range_eV": 0.0, "absorption_of_a_small_sphere_in_water_um2_per_um3": {"400 to 700 nm": 34, "700 to 1350 nm": 7.6}, "mean_interband_ε2_from_800_to_2500_nm": 24}, "ground_state": {"method": "r²SCAN", "program": "dft", "energy_above_hull_meV_per_atom": 62, "magnetic_order": "none"}, "notes_on_the_results": {"notes": ["The free electrons' plasma energy is 5.31 eV (5.3 across c and 5.4 along c). With the transitions between bands, the lowest plasmon lies at 9.46 eV, where the mean ε₁ rises through zero and ε₂, with the free electrons' part, is 0.57.", "Up to 8 eV, the mean ε₂ of the transitions between bands has local peaks of 12 at 2.0 eV, 5.0 at 4.6 eV and 2.1 at 7.3 eV. It is already over 1 at 0.3 eV, the lowest energy that is looked at, so no onset is given. A clear window, in which it stays under 1 just above the plasmon, is looked for only where the plasmon lies under 5 eV.", "Between 0.5 and 5 eV, a small sphere of it in water absorbs with its most prominent peak at 3.23 eV, where its cross-section for each volume is 89 μm² per μm³ and ε is −2.9 + 3.7i. By 5 eV that cross-section has risen further, to 133. The sphere's plasmon needs ε₁ near −3.5 and a small ε₂.", "The remaining notes are on the crystal's structure and ground state.", "Another structure of this formula, one from the Materials Project in space group Pmc2_1, lies 42 meV per atom below the crystal."]}, "run_times": {"this_property": ["r²SCAN single point with independent-particle optics (4 atoms, 512 k-points, 65 bands, k·p interpolation between the k-points): 48 s on 4 vCPUs (Intel Xeon)."]}}